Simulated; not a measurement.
{"formula": "Ag2PtBr8", "space_group": "C2/m", "property": "refractive index and optical absorption", "method": {"name": "r²SCAN+rVV10 by independent particles, moved to HSE06's gap, without excitons, local fields, phonons or spin–orbit coupling", "program": "dft", "known_error": "In our tests on 54 crystals with direct gaps over 1.2 eV, it missed the refractive index measured below the gap by 3% on average, while Abbe numbers were about a quarter too high, and absorption near the edge was often only half the measured."}, "notes": ["Local fields would lower the index and the absorption most for light polarised perpendicular to its layers. In our tests on four layered semiconductors, that index less the one within the layers was 0.2 to 0.6 too high, so a large birefringence may be half the real one, and a small one many times too small or of the wrong sign. If p, d or f levels of Pt form a band edge, spin–orbit coupling mixes them, which can brighten a weak or forbidden transition, though not one that parity forbids.", "The onsets share the error of HSE06's gap. In our tests on nine compounds of Pd, Pt or Ir without moments, none an oxide, fluoride or chloride, HSE06 missed the measured gap by 0.3 eV on average, either way.", "Coordinates of k are in the reciprocal axes of the conventional cell.", "The remaining notes are on the crystal's structure and ground state.", "r²SCAN+rVV10 puts Cu's and Ag's filled d levels too high, so such a compound's gap is typically 1 to 2 eV too narrow, and can close."], "caution": "Some of these results are doubtful; see the notes after them.", "structure": {"cell": {"a": 10.833, "b": 9.97, "c": 6.884, "beta": 113.22}, "sites": [["Ag", "4i", 0.1465, 0, 0.5707], ["Pt", "2a", 0, 0, 0], ["Br", "4i", 0.2353, 0, 0.2726], ["Br", "4i", 0.4042, 0, 0.8317], ["Br", "8j", 0.0656, 0.1763, 0.8041]], "relaxed_in": "r²SCAN+rVV10", "starting_structure": "a calculated one from the Alexandria database"}, "values": {"refractive_index_at_long_wavelengths": 2.39, "electronic_permittivity": 5.86, "refractive_index_at_589_nm": 3.29, "refractive_index_at_589_nm_by_polarisation": {"along b": 2.35, "at 32° from a": 2.57, "at 55° from c": 4.87}, "birefringence_at_long_wavelengths": 0.814, "birefringence_at_589_nm": 2.515, "abbe_number": null, "onset_of_direct_absorption_at_1_per_μm_eV": 2.02, "onset_above_band_gap_eV": 0.14, "onset_of_direct_absorption_at_10_per_μm_eV": 2.06, "direct_absorption_at_589_nm_per_μm": 22, "efficiency_of_an_ideal_solar_cell_0.5_μm_thick_by_direct_absorption_percent": 20.4}, "ground_state": {"method": "r²SCAN+rVV10", "program": "dft", "energy_above_hull_meV_per_atom": 77, "magnetic_order": "none"}, "notes_on_the_results": {"notes": ["Every transition is moved up by 0.76 eV, which makes the least direct gap 2.02 eV, as in HSE06. The band gap in HSE06 is 1.88 eV, and without phonons nothing is absorbed between the two.", "The transition across r²SCAN+rVV10's least direct gap, at a point near k = (0.09, 0, 0.27), is weak: its Kane energy 2|p|²/m is 0.01 eV, as a mean over polarisations. The first transition at that point whose mean Kane energy is 1 eV or more lies 1.18 eV higher. But absorption is strong just above that gap, so the transition across the least direct gap doesn't describe the edge.", "The polarisations' onsets lie close together: their spread, from where one reaches 1 per μm to where all do, is 0.03 eV.", "Up to 9 eV, the mean ε₂, smoothed by 0.1 eV, has 5 peaks, of which the lowest in energy and the most prominent are 4.9 at 2.1 eV, 5.6 at 2.6 eV, 6.6 at 3.1 eV and 3.9 at 5.0 eV.", "Light of 589 nm lies above the direct gap, so the index there is the real part of a complex one, which we haven't tested and which can change fast with the wavelength. The mean index rises by 0.0763 from 656 to 486 nm, for an Abbe number of 29.1, which doesn't count, since the crystal absorbs at or near those wavelengths.", "The mean indices, the absorption, its onsets and the efficiency are from n and k averaged over the three principal polarisations, whose permittivities are the eigenvalues of the complex tensor. The electronic permittivity is the mean of those eigenvalues in the static limit, and so needn't be the mean index squared. At 589 nm the three polarisations have indices of 2.35, 2.62 and 4.88, and coefficients 4πk/λ of 2.1, 4.8 and 60 per μm. The principal polarisations aren't all linear here, so their indices differ from those of linear ones, which give the birefringence. Where the polarisations differ much, a real film or powder can be far from their mean, depending on its grains' size and orientation.", "Sunlight (AM1.5G) offers 17.5 mA/cm² above the band gap of 1.88 eV, of which a film 500 nm thick on a mirror, with no reflection at its front, absorbs 14.1 by direct transitions. With only the radiative loss of a perfect absorber with that gap, a film's efficiency would be 20.4%."]}, "run_times": {"this_property": ["HSE06 single point with band energies (11 atoms, 48 k-points, bands at 8 k-points): 53 s on 16 vCPUs (Intel Xeon).", "r²SCAN+rVV10 single point with independent-particle optics (11 atoms, 48 k-points, 24-point k-mesh for the optics, 121 bands, k·p interpolation between the k-points): 94 s on 4 vCPUs (Intel Xeon).", "r²SCAN+rVV10 single point with independent-particle optics (11 atoms, 48 k-points, 1 k-point for the optics, 24 empty bands): 44 s on 4 vCPUs (Intel Xeon).", "Together these used 23 vCPU-minutes."]}}